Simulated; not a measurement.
{"formula": "HfNi2", "space_group": "Fd-3m", "property": "Raman spectrum", "method": {"name": "harmonic modes at Γ, from force constants by perturbation theory in r²SCAN", "program": "The DFT code, with our own scripts for the modes and their symmetries", "known_error": "In our tests on 8 metals, half of 23 measured Raman lines were met within 2.1%, but three were 13 to 15% off."}, "notes": ["The lines' areas aren't calculated.", "The k-points can move a metal's low modes far: in our tests a denser mesh raised one by half in one metal, and made a large imaginary one real in another.", "The values leave out spin–orbit coupling."], "caution": "Some of these results are doubtful; see the notes after them.", "structure": {"origin_choice": 2, "cell": {"a": 6.865}, "sites": [["Hf", "8a", 0.125, 0.125, 0.125], ["Ni", "16d", 0.5, 0.5, 0.5]], "relaxed_in": "r²SCAN", "starting_structure": "a calculated one from the Materials Project"}, "values": {"lines_allowed_by_symmetry": 1, "strongest_line_cm-1": 131, "strongest_line_percent_of_area": null, "strongest_line_efficiency_1e-9_per_cm_per_sr": null, "total_efficiency_1e-9_per_cm_per_sr": null, "lines": [{"frequency_cm-1": 131, "symmetry": "T2g", "kinetic_energy_and_motion": "Hf 100%"}], "optical_modes_by_where_symmetry_allows_them": {"Raman": "T2g", "infrared": "2T1u", "neither Raman nor infrared": "A2u + Eu + T2u"}}, "ground_state": {"method": "r²SCAN", "program": "dft", "energy_above_hull_meV_per_atom": 42, "magnetic_order": "none"}, "notes_on_the_results": {"notes": ["In r²SCAN the crystal has no gap, so any laser would be in resonance.", "A separate calculation of its harmonic spectrum, by frozen waves, found no imaginary mode at its own wavevectors."]}, "run_times": {"this_property": ["r²SCAN DFPT Γ-point phonons with their ground state (6 atoms, 10×10×10 k-mesh): 4.4 min on 16 vCPUs (Intel Xeon)."]}}